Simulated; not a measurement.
{"formula": "Cs2CaCuCl6", "space_group": "I4/mmm", "property": "band gap", "method": {"name": "HSE06, without phonons or spin–orbit coupling", "program": "dft", "known_error": "In our tests on 44 magnetic insulators of 3d metals, HSE06 missed the measured gap, mostly an edge of absorption, by 0.7 eV on average, and was usually too wide."}, "notes": ["Whether the gap is direct is judged in the zone of the magnetic cell, which is twice as large as the crystal's primitive cell and folds its bands.", "Excitations within a partly filled d shell can absorb light far below this gap.", "The remaining notes are on the crystal's structure and ground state.", "r²SCAN+rVV10 can choose the wrong magnetic order, or give one to a crystal that really has none."], "structure": {"cell": {"a": 7.38, "c": 10.01}, "sites": [["Cs", "4d", 0, 0.5, 0.25], ["Ca", "2a", 0, 0, 0], ["Cu", "2b", 0, 0, 0.5], ["Cl", "4e", 0, 0, 0.2731], ["Cl", "8h", 0.2569, 0.2569, 0]], "relaxed_in": "r²SCAN+rVV10", "starting_structure": "a calculated one from the Alexandria database"}, "values": {"band_gap_eV": 2.52, "gap_type": "indirect, but nearly direct", "least_direct_gap_eV": 2.55, "sizes_of_the_largest_moments_within_atomic_spheres_μB": {"Cu": 0.72}}, "ground_state": {"method": "r²SCAN+rVV10", "program": "dft", "energy_above_hull_meV_per_atom": 37, "band_gap_eV": 0.6, "magnetic_order": "antiferromagnetic"}, "run_times": {"this_property": ["HSE06 single point with band energies (20 atoms, 15 k-points, bands at 7 k-points, spin-polarised): 72 s on 16 vCPUs (Intel Xeon)."]}}